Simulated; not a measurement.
{"formula": "Hg4CdSe5", "space_group": "I-4m2", "property": "orbital make-up of the electronic states", "method": {"name": "r²SCAN+rVV10, with Löwdin's projections of the states", "program": "our DFT code", "known_error": "In our tests on 61 crystals, our DFT code and VASP agreed within 0.05 eV on a centre and 1 point on a share nine times in ten, but another choice of orbitals often changes a share by 10 to 60% of itself, and typically moves a centre by 0.1 eV, or by 0.3 for an early metal's d and 0.7 for a metal's p."}, "notes": ["Our DFT code projects the states on free atoms' orbitals, made orthogonal by Löwdin's method, and our own script averages over energy, so counts and shares are approximate.", "A shell's centre is the mean energy of the middle 80% of its filled states, over all its element's atoms, and its marks are the means around their 10% and 90% points. Its count includes its share of the bonds, so a formally empty shell has one too.", "In our tests against measurement (in arXiv:1505.05245 and arXiv:2007.11150), r²SCAN put the d states of Zn and Cd 1.6 to 3.2 eV too high.", "Energies are from the Fermi level, and states are counted down to −17 eV. A shell may have gaps between its marks, so its centre is a mean and needn't be a level. Weight in a distant band can pull a mark far out, and the centre too.", "Densities of states are of both spins, and are converged to about 5%, except beside narrow peaks and in dips. Those at the Fermi level are averaged over about 0.1 eV, so beside a steep edge they take in its tail.", "The rest of the states lies in shells that aren't named, such as most elements' outer s, or in no orbital, as between the atoms. Most metals' empty p shells aren't projected on, so their neighbours' counts and shares take in part of that weight.", "These states are calculated without spin–orbit coupling, which would split Hg 5d and Se 4p."], "caution": "The crystal's structure or ground state is in some doubt; see the notes after the results.", "structure": {"cell": {"a": 4.34, "c": 30.659}, "sites": [["Hg", "4e", 0, 0, 0.1998], ["Hg", "4e", 0, 0, 0.4005], ["Cd", "2a", 0, 0, 0], ["Se", "2c", 0, 0.5, 0.25], ["Se", "4f", 0, 0.5, 0.0491], ["Se", "4f", 0, 0.5, 0.6496]], "relaxed_in": "r²SCAN+rVV10", "starting_structure": "a calculated one from the Materials Project"}, "values": {"filled_shells": {"Hg 5d": {"electrons_per_atom": 10.0, "centre_eV": -6.59, "lower_mark_eV": -7.0, "upper_mark_eV": -5.3}, "Cd 4d": {"electrons_per_atom": 10.0, "centre_eV": -8.25, "lower_mark_eV": -8.4, "upper_mark_eV": -8.0}, "Se 4p": {"electrons_per_atom": 5.0, "centre_eV": -2.48, "lower_mark_eV": -6.1, "upper_mark_eV": -0.8}}, "states_at_the_fermi_level_per_eV_per_atom": 0.004, "mean_states_per_eV_per_atom_in_ranges_from_the_fermi_level": {"−1.5 to 0 eV": 0.6, "−0.3 to 0 eV": 0.15, "0 to 0.3 eV": 0.002, "0 to 1.5 eV": 0.024}, "shares_at_the_fermi_level_percent": {"Se 4p": 86, "Hg 5d": 11, "Cd 4d": 1, "the rest": 2}, "states_at_the_fermi_level_per_eV_per_atom_of_its_element": {"Hg 5d": 0.001, "Cd 4d": 0.0, "Se 4p": 0.008}}, "ground_state": {"method": "r²SCAN+rVV10", "program": "our DFT code", "energy_above_hull_meV_per_atom": 22, "magnetic_order": "none"}, "notes_on_the_results": {"notes": ["Within 1.5 eV of the Fermi level the density of states, per eV and atom and averaged over about 0.1 eV, is highest (0.98) at −1.35 eV. It stays above half of that from −2.78 to −0.63 eV, which reaches beyond those 1.5 eV. Unaveraged, it is under 0.002, as in a gap or a very light band, from about +0.01 to +0.26 eV.", "The remaining notes are on the crystal's structure and ground state.", "The ground state's bands, in r²SCAN+rVV10, touch or overlap only slightly, and that functional can close a real gap."]}, "run_times": {"this_property": ["Our DFT code, r²SCAN+rVV10 single point with density of states (10 atoms, 8×8×8 k-mesh, 15×15×15 k-mesh for the density of states): 84 s on 16 vCPUs (AMD EPYC)."]}}